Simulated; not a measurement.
{"series": "RuO(Cp)* → Ru(Cp)* + O* (Cp is cyclopentadienyl, C5H5), on the clean faces of conductors", "what_changes": "the face", "about": "These values are gathered from the members' own records, and the series may have further members that aren't given here. A pair of members is compared in the methods that have both. The methods disagree on it if two put it in opposite orders, each by more than any stated margin, and it's otherwise too close to tell if one is within that margin. Signs are counted likewise. A percentage is null where the mean size is within the margin. Agreement between methods doesn't show that they're right.", "quantities": [{"quantity": "the reaction's energy, in eV", "methods_and_checks": ["Plane-wave PAW DFT. rev-vdW-DF2 made the structures and vibrations, from starts that learned potentials proposed, and r²SCAN+rVV10, optB88-vdW and RPBE are single points on those structures. optB88-vdW is close kin to rev-vdW-DF2, so their agreement shows little, and RPBE has no dispersion, so it binds large fragments too weakly. A star marks what is adsorbed. Each fragment is alone in its cell on a clean face, where a film that grows is crowded and rough. Energies are electronic, with no zero-point energy unless they say so. Against 9 binding energies of H, O and small molecules on Ru, Rh and Ir, derived from measurements, the mean absolute error was 0.33 eV (29% of the mean size) in rev-vdW-DF2, 0.49 (43%) in r²SCAN+rVV10, 0.33 (29%) in optB88-vdW and 0.29 (25%) in RPBE. In rev-vdW-DF2, all of them were too strong. RPBE's error is mostly that of NH₃ and two alkanes, which it binds too weakly or not at all. In rev-vdW-DF2, 7 differences between them of over 0.2 eV (0.61 on average) were 25% off, and 100% had the right sign. So rev-vdW-DF2 missed our pass mark (0.2 eV and 25%, with differences under 50% off and 85% right in sign). Trends between faces are barely tested. No measured case had a halogen, a precursor or a large ligand, or was on Mo or a compound. In all 26 whole reactions that were checked against tabulated enthalpies (of metal halides, carbonyls and RuO₄), all four methods put the way from the gaseous precursor to the film too far uphill, by a mean 1.6 to 1.9 eV a molecule (47% to 57% of the mean size). Their spread doesn't show this error, and how it's shared among the steps is unknown."], "members": [{"member": "Ru(0001)", "rev-vdW-DF2": -0.66, "r²SCAN+rVV10": -0.71, "optB88-vdW": -0.67, "RPBE": -0.65}, {"member": "Ru(10-11)", "note": "RuO(Cp)* has a ring that lies on the slab, and holds its Ru by only one carbon, so it's well on the way to splitting.", "rev-vdW-DF2": -0.42, "r²SCAN+rVV10": -0.37, "optB88-vdW": -0.52, "RPBE": -1.11}, {"member": "Ru(10-15)", "note": "RuO(Cp)* has a ring that lies on the slab, and holds its Ru by only one carbon, so it's well on the way to splitting. Ru(Cp)* has a ring that lies on the slab, and holds its Ru by only one carbon, so it's well on the way to splitting.", "rev-vdW-DF2": -0.75, "r²SCAN+rVV10": -0.8, "optB88-vdW": -0.74, "RPBE": -0.8}], "agreement": {"margin": 0.05, "all methods but RPBE": {"on_each_member's_sign": {"agree": 3, "disagree": 0}, "on_each_pair's_order": {"agree": 3, "disagree": 0}}, "all methods": {"on_each_member's_sign": {"agree": 3, "disagree": 0}, "on_each_pair's_order": {"agree": 1, "disagree": 2}}, "r²SCAN+rVV10 against rev-vdW-DF2": {"on_each_member's_sign": {"agree": 3, "disagree": 0}, "on_each_pair's_order": {"agree": 3, "disagree": 0}, "mean_difference": -0.0167, "mean_absolute_difference_as_percent_of_the_mean_size": 8.2, "mean_absolute_difference_in_changes_between_members_as_percent_of_their_mean_size": 30.3}, "optB88-vdW against rev-vdW-DF2": {"on_each_member's_sign": {"agree": 3, "disagree": 0}, "on_each_pair's_order": {"agree": 3, "disagree": 0}, "mean_difference": -0.0333, "mean_absolute_difference_as_percent_of_the_mean_size": 6.6, "mean_absolute_difference_in_changes_between_members_as_percent_of_their_mean_size": 33.3}, "RPBE against rev-vdW-DF2": {"on_each_member's_sign": {"agree": 3, "disagree": 0}, "on_each_pair's_order": {"agree": 1, "disagree": 2}, "mean_difference": -0.243, "mean_absolute_difference_as_percent_of_the_mean_size": 41.0, "mean_absolute_difference_in_changes_between_members_as_percent_of_their_mean_size": 212.1}}}, {"quantity": "the barrier, as the rise from the reactants to the highest of them, the top and the products, in eV", "methods_and_checks": ["Plane-wave PAW DFT. rev-vdW-DF2 made the structures and vibrations, from starts that learned potentials proposed, and r²SCAN+rVV10, optB88-vdW and RPBE are single points on those structures. optB88-vdW is close kin to rev-vdW-DF2, so their agreement shows little, and RPBE has no dispersion, so it binds large fragments too weakly. A star marks what is adsorbed. Each fragment is alone in its cell on a clean face, where a film that grows is crowded and rough. Energies are electronic, with no zero-point energy unless they say so. Against 15 barriers of small molecules on Ru, Rh, Ir and NiAl, derived from measurements (three are those of functionals that match molecular beams, one of them RPBE), the mean absolute error was 0.41 eV (46% of the mean size) in rev-vdW-DF2, 0.50 (55%) in r²SCAN+rVV10, 0.35 (39%) in optB88-vdW and 0.16 (18%) in RPBE. On average rev-vdW-DF2 put the 7 from the gas 0.56 eV (77%) too low, the 5 splittings on the surface 0.29 eV (31%) too low and the 3 recombinations 0.28 eV (22%) too high. In rev-vdW-DF2, 29 differences between them of over 0.2 eV (0.87 on average) were 58% off, and 86% had the right sign. So rev-vdW-DF2 missed our pass mark (0.2 eV and 25%, with differences under 50% off and 85% right in sign). RPBE met it. Trends between faces are barely tested. No measured case had a halogen, a precursor or a large ligand, or was on Mo or a silicide. In all 26 whole reactions that were checked against tabulated enthalpies (of metal halides, carbonyls and RuO₄), all four methods put the way from the gaseous precursor to the film too far uphill, by a mean 1.6 to 1.9 eV a molecule (47% to 57% of the mean size). Their spread doesn't show this error, and how it's shared among the steps is unknown."], "members": [{"member": "Ru(0001)", "rev-vdW-DF2": 0.15, "r²SCAN+rVV10": 0.17, "optB88-vdW": 0.14, "RPBE": 0.14}, {"member": "Ru(10-11)", "note": "RuO(Cp)* has a ring that lies on the slab, and holds its Ru by only one carbon, so it's well on the way to splitting.", "rev-vdW-DF2": 0.28, "r²SCAN+rVV10": 0.37, "optB88-vdW": 0.17, "RPBE": 0.0}, {"member": "Ru(10-15)", "note": "RuO(Cp)* has a ring that lies on the slab, and holds its Ru by only one carbon, so it's well on the way to splitting. Ru(Cp)* has a ring that lies on the slab, and holds its Ru by only one carbon, so it's well on the way to splitting.", "rev-vdW-DF2": 0.12, "r²SCAN+rVV10": 0.14, "optB88-vdW": 0.12, "RPBE": 0.2}], "agreement": {"margin": 0.05, "all methods but RPBE": {"on_each_member's_sign": {"agree": 3, "disagree": 0}, "on_each_pair's_order": {"agree": 0, "disagree": 0, "too_close_to_tell": 3}}, "all methods": {"on_each_member's_sign": {"agree": 2, "disagree": 0, "too_close_to_tell": 1}, "on_each_pair's_order": {"agree": 0, "disagree": 2, "too_close_to_tell": 1}}, "r²SCAN+rVV10 against rev-vdW-DF2": {"on_each_member's_sign": {"agree": 3, "disagree": 0}, "on_each_pair's_order": {"agree": 2, "disagree": 0, "too_close_to_tell": 1}, "mean_difference": 0.0433, "mean_absolute_difference_as_percent_of_the_mean_size": 23.6, "mean_absolute_difference_in_changes_between_members_as_percent_of_their_mean_size": 43.7}, "optB88-vdW against rev-vdW-DF2": {"on_each_member's_sign": {"agree": 3, "disagree": 0}, "on_each_pair's_order": {"agree": 0, "disagree": 0, "too_close_to_tell": 3}, "mean_difference": -0.04, "mean_absolute_difference_as_percent_of_the_mean_size": 21.8, "mean_absolute_difference_in_changes_between_members_as_percent_of_their_mean_size": 68.8}, "RPBE against rev-vdW-DF2": {"on_each_member's_sign": {"agree": 2, "disagree": 0, "too_close_to_tell": 1}, "on_each_pair's_order": {"agree": 0, "disagree": 2, "too_close_to_tell": 1}, "mean_difference": -0.07, "mean_absolute_difference_as_percent_of_the_mean_size": 67.3, "mean_absolute_difference_in_changes_between_members_as_percent_of_their_mean_size": 225.0}}}]}